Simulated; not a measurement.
{"formula": "CoPdRhS4", "space_group": "Imma", "property": "relaxed structure and formation energy", "method": {"name": "r²SCAN", "program": "dft", "known_error": "On compounds other than oxides and halides in our tests, it missed measured formation enthalpies by 0.06 eV per atom and volumes by 1.6% on average. Its competing phases and elements may have used any of our builds. Put on one zero, their energies agreed within 0.13 meV per atom in nine of ten, but about one magnetic run in fifty ended in another state."}, "notes": ["A learned potential took the relaxation's first steps, and DFT finished it. No distortion of lower symmetry was looked for, except any that an order of spins or orbitals brings, so the crystal may be unstable against one.", "The hull is built from a list of measured and predicted phases of these elements, in the same method. Most of those were relaxed by a learned potential and then loosely by DFT, which in a few left the potential's cell as it was.", "In our tests the cohesive energies of 22 transition metals missed by 0.4 eV per atom on average, and a compound carries its elements' errors in proportion.", "The states at the Fermi level are averaged over about 0.1 eV.", "A label such as S1 counts that element's sites, in the structure's order.", "Our list of phases has no other structure of this formula, so none was compared."], "values": {"formation_energy_eV_per_atom": -0.499, "energy_above_hull_meV_per_atom": 45, "cohesive_energy_eV_per_atom": 4.23, "band_gap_eV": 0.0, "states_at_fermi_level_per_eV_per_atom": 0.5, "unenhanced_sommerfeld_coefficient_mJ_per_K2_per_mol_of_atoms": 1.17, "density_g_per_cm3": 5.72, "volume_Å3_per_atom": 16.44, "magnetic_order": "none", "dimensions_of_bonding": 3, "is_polar": false, "nearest_neighbours_Å": {"Co–S": 2.26, "Pd–S": 2.33, "Rh–S": 2.35}, "neighbours": {"Co": "6 S (2 at 2.26 and 4 at 2.27 Å) [CoS₆ octahedron, angles 83 to 97°]", "Pd": "4 S (2 at 2.33 and 2 at 2.35 Å) [PdS₄ tetrahedron, angles 106 to 120°]", "Rh": "6 S (4 at 2.35 and 2 at 2.36 Å) [RhS₆ octahedron, angles 82 to 98°]", "S1": "2 Co at 2.27 Å, 1 Pd at 2.35 Å and 1 Rh at 2.36 Å", "S2": "1 Co at 2.26 Å, 1 Pd at 2.33 Å and 2 Rh at 2.35 Å"}, "shortest_distances_of_other_pairs_Å": {"Co–Co": 3.4, "Co–Rh": 3.43, "Rh–Rh": 3.53, "Pd–Rh": 3.94}, "lowest_mixture_of_other_formulas": [{"formula": "Co3S4", "space_group": "Fd-3m", "share_of_atoms": 0.333, "formation_energy_eV_per_atom": -0.541, "structure_is_from": "the Materials Project"}, {"formula": "PdS", "space_group": "P4_2/m", "share_of_atoms": 0.286, "formation_energy_eV_per_atom": -0.467, "structure_is_from": "the Materials Project"}, {"formula": "Rh2S3", "space_group": "Pbcn", "share_of_atoms": 0.238, "formation_energy_eV_per_atom": -0.626, "structure_is_from": "the Materials Project"}, {"formula": "RhS2", "space_group": "Pnma", "share_of_atoms": 0.143, "formation_energy_eV_per_atom": -0.568, "structure_is_by_analogy": true}], "energy_above_that_mixture_meV_per_atom": 45}, "structure": {"cell": {"a": 6.804, "b": 7.063, "c": 9.578}, "sites": [["Co", "4c", 0.25, 0.25, 0.25], ["Pd", "4e", 0, 0.25, 0.6322], ["Rh", "4a", 0, 0, 0], ["S", "8h", 0, 0.0374, 0.2451], ["S", "8i", 0.2268, 0.25, 0.0149]], "relaxed_in": "r²SCAN", "before_relaxation": {"source": "a calculated one from the Alexandria database", "space_group": "Imma", "cell": {"a": 6.811, "b": 7.018, "c": 9.801}, "sites": [["Co", "4c", 0.25, 0.25, 0.25], ["Pd", "4e", 0, 0.25, 0.6285], ["Rh", "4a", 0, 0, 0], ["S", "8h", 0, 0.0346, 0.2415], ["S", "8i", 0.2303, 0.25, 0.02]]}}, "notes_on_the_results": {"notes": ["Through its 6 S, Co shares edges with 2 Co and 4 Rh, and corners with 6 Pd. Through its 4 S, Pd shares corners with 6 Co and 6 Rh. Through its 6 S, Rh shares edges with 4 Co and 2 Rh, and corners with 6 Pd.", "The formation energy is relative to ferromagnetic fcc Co (lower in r²SCAN than its usual form), fcc Pd (ferromagnetic in r²SCAN, unlike the real metal; the moments lower that metal by about 10 meV per Pd atom), fcc Rh and orthorhombic S₈.", "No lower state came from starting with parallel or opposed spins."]}, "run_times": {"relaxation_and_ground_state": ["The learned potential PET-OMat, first guess at the structure, which DFT may not use (14 atoms): 9 s on 4 vCPUs (Intel Xeon).", "r²SCAN single point, 10 runs (14 atoms): from 11 s (5×5×5 k-mesh, light settings) to 27 s (128 k-points, spin-polarised, light settings) on 4 vCPUs (AMD EPYC), summing to 2.9 min.", "r²SCAN single point, 10 runs: from 10 s (14 atoms, 384 k-points) to 40 s (28 atoms, 64 k-points, spin-polarised, light settings) on 16 vCPUs (AMD EPYC), summing to 4.1 min.", "r²SCAN relaxation (14 atoms, 192 k-points, 9 steps): 21 s on 16 vCPUs (AMD EPYC).", "r²SCAN single point with band energies (14 atoms, 192 k-points, bands at 176 k-points): 14 s on 16 vCPUs (AMD EPYC).", "Together these used 87 vCPU-minutes."]}}